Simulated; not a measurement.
{"formula": "Y5Ru4Ga", "space_group": "P4/mmm", "property": "relaxed structure and formation energy", "method": {"name": "r²SCAN", "program": "dft", "known_error": "On alloys and other crystals with few anions or none in our tests, it missed measured formation enthalpies by 0.05 eV per atom and volumes by 1.5% on average. Its competing phases and elements may have used any of our builds. Put on one zero, their energies agreed within 0.13 meV per atom in nine of ten, but about one magnetic run in fifty ended in another state."}, "notes": ["A learned potential took the relaxation's first steps, and DFT finished it. No distortion of lower symmetry was looked for, except any that an order of spins or orbitals brings, so the crystal may be unstable against one.", "The hull is built from a list of measured and predicted phases of these elements, in the same method. Most of those were relaxed by a learned potential and then loosely by DFT, which in a few left the potential's cell as it was.", "In our tests the cohesive energies of 22 transition metals missed by 0.4 eV per atom on average, and a compound carries its elements' errors in proportion.", "The states at the Fermi level are averaged over about 0.1 eV.", "A label such as Y1 counts that element's sites, in the structure's order.", "The formation energy is relative to hcp Y (ferromagnetic in r²SCAN, unlike the real metal; the moments lower that metal by about 40 meV per Y atom), hcp Ru and α-Ga.", "Our list of phases has no other structure of this formula, so none was compared."], "values": {"formation_energy_eV_per_atom": -0.39, "energy_above_hull_meV_per_atom": 38, "cohesive_energy_eV_per_atom": 5.25, "band_gap_eV": 0.0, "states_at_fermi_level_per_eV_per_atom": 0.57, "unenhanced_sommerfeld_coefficient_mJ_per_K2_per_mol_of_atoms": 1.33, "density_g_per_cm3": 7.54, "volume_Å3_per_atom": 20.22, "magnetic_order": "none", "dimensions_of_bonding": 3, "is_polar": false, "nearest_neighbours_Å": {"Y–Ru": 2.9, "Y–Ga": 3.08}, "neighbours": {"Y1": "8 Ru at 2.96 Å and 6 Y (2 at 3.36 and 4 at 3.43 Å)", "Y2": "8 Ru (4 at 2.94 and 4 at 2.99 Å) and 6 Y (1 at 3.33, 1 at 3.36 and 4 at 3.43 Å)", "Y3": "4 Ru at 2.90 Å, 4 Ga at 3.08 Å and 5 Y (1 at 3.33 and 4 at 3.43 Å)", "Ru1": "8 Y (4 at 2.94 and 4 at 2.96 Å) and 6 Ru (1 at 3.40, 1 at 3.41 and 4 at 3.43 Å)", "Ru2": "8 Y (4 at 2.90 and 4 at 2.99 Å), 5 Ru (1 at 3.41 and 4 at 3.43 Å) and 1 Ga at 3.50 Å", "Ga": "8 Y at 3.08 Å, 4 Ga at 3.43 Å and 2 Ru at 3.50 Å"}, "lowest_mixture_of_other_formulas": [{"formula": "Y5Ru3Ga2", "space_group": "I2_13", "share_of_atoms": 0.5, "formation_energy_eV_per_atom": -0.531, "structure_is_by_analogy": true}, {"formula": "Y3Ru2", "space_group": "I4/mmm", "share_of_atoms": 0.312, "formation_energy_eV_per_atom": -0.331, "structure_is_by_analogy": true}, {"formula": "YRu2", "space_group": "P6_3/mmc", "share_of_atoms": 0.188, "formation_energy_eV_per_atom": -0.314, "structure_is_from": "the Materials Project"}], "energy_above_that_mixture_meV_per_atom": 38}, "structure": {"cell": {"a": 3.428, "c": 17.21}, "sites": [["Y", "1a", 0, 0, 0], ["Y", "2g", 0, 0, 0.1953], ["Y", "2g", 0, 0, 0.3891], ["Ru", "2h", 0.5, 0.5, 0.0989], ["Ru", "2h", 0.5, 0.5, 0.2968], ["Ga", "1d", 0.5, 0.5, 0.5]], "relaxed_in": "r²SCAN", "before_relaxation": {"source": "a calculated one from the Alexandria database", "space_group": "P4/mmm", "cell": {"a": 3.449, "c": 17.276}, "sites": [["Y", "1a", 0, 0, 0], ["Y", "2g", 0, 0, 0.1951], ["Y", "2g", 0, 0, 0.3897], ["Ru", "2h", 0.5, 0.5, 0.0988], ["Ru", "2h", 0.5, 0.5, 0.2978], ["Ga", "1d", 0.5, 0.5, 0.5]]}}, "notes_on_the_results": {"notes": ["No lower state came from starting with parallel or opposed spins."]}, "run_times": {"relaxation_and_ground_state": ["The learned potential PET-MAD, first guess at the structure, which DFT may not use (10 atoms): 18 s on 4 vCPUs (AMD EPYC).", "r²SCAN single point, 10 runs (10 atoms): from 8 s (162 k-points, light settings) to 26 s (162 k-points, spin-polarised, light settings) on 4 vCPUs (AMD EPYC), summing to 2.7 min.", "r²SCAN single point, 2 runs (20 atoms, 100 k-points, spin-polarised, light settings): 12 to 18 s each on 16 vCPUs (AMD EPYC).", "r²SCAN relaxation (10 atoms, 256 k-points, 5 steps): 10 s on 16 vCPUs (AMD EPYC).", "r²SCAN single point with band energies (10 atoms, 256 k-points, bands at 126 k-points): 11 s on 16 vCPUs (AMD EPYC).", "Together these used 25 vCPU-minutes."]}}